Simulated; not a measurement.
{"formula": "Rb5HCl4", "space_group": "Immm", "property": "relaxed structure and formation energy", "method": {"name": "r²SCAN+rVV10", "program": "dft"}, "notes": ["A learned potential took the relaxation's first steps, and DFT finished it. No distortion of lower symmetry was looked for, except any that an order of spins or orbitals brings, so the crystal may be unstable against one.", "The hull is built from a list of measured and predicted phases of these elements, in the same method. Most of those were relaxed by a learned potential and then loosely by DFT, which in a few left the potential's cell as it was.", "A label such as Rb1 counts that element's sites, in the structure's order.", "The formation energy is relative to bcc Rb, H₂ molecules and Cl₂ molecules.", "Our list of phases has no other structure of this formula, so none was compared.", "The gap in r²SCAN+rVV10 is typically 20 to 30% too narrow, by our tests."], "structure": {"cell": {"a": 4.548, "b": 6.491, "c": 22.847}, "sites": [["Rb", "2a", 0, 0, 0], ["Rb", "4i", 0, 0, 0.2022], ["Rb", "4i", 0, 0, 0.4088], ["H", "2d", 0.5, 0, 0.5], ["Cl", "4j", 0.5, 0, 0.0999], ["Cl", "4j", 0.5, 0, 0.3048]], "relaxed_in": "r²SCAN+rVV10", "before_relaxation": {"source": "a calculated one from the Alexandria database", "space_group": "Immm", "cell": {"a": 4.648, "b": 6.632, "c": 23.344}, "sites": [["Rb", "2a", 0, 0, 0], ["Rb", "4i", 0, 0, 0.2015], ["Rb", "4i", 0, 0, 0.4081], ["H", "2d", 0.5, 0, 0.5], ["Cl", "4j", 0.5, 0, 0.0991], ["Cl", "4j", 0.5, 0, 0.3038]]}}, "values": {"formation_energy_eV_per_atom": -1.868, "energy_above_hull_meV_per_atom": 13, "cohesive_energy_eV_per_atom": 3.04, "band_gap_eV": 3.78, "gap_is_direct": false, "least_direct_gap_eV": 4.22, "density_g_per_cm3": 2.81, "volume_Å3_per_atom": 33.72, "magnetic_order": "none", "dimensions_of_bonding": 3, "is_polar": false, "nearest_neighbours_Å": {"Rb–H": 3.08, "Rb–Cl": 3.22}, "neighbours": {"Rb1": "4 Cl at 3.22 Å and 2 H at 3.25 Å [RbCl₄H₂ octahedron]", "Rb2": "6 Cl (2 at 3.25, 2 at 3.26 and 2 at 3.27 Å) [RbCl₆ octahedron]", "Rb3": "2 H at 3.08 Å and 4 Cl (2 at 3.25 and 2 at 3.29 Å) [RbH₂Cl₄ octahedron, uneven bonds, angles 87 to 95°]", "H": "6 Rb (4 at 3.08 and 2 at 3.25 Å)", "Cl1": "6 Rb (2 at 3.22, 2 at 3.25 and 2 at 3.26 Å)", "Cl2": "6 Rb (2 at 3.25, 2 at 3.27 and 2 at 3.29 Å)"}, "lowest_mixture_of_other_formulas": [{"formula": "RbCl", "space_group": "Pm-3m", "share_of_atoms": 0.8, "formation_energy_eV_per_atom": -2.282, "structure_is_from": "the Materials Project"}, {"formula": "RbH", "space_group": "Fm-3m", "share_of_atoms": 0.2, "formation_energy_eV_per_atom": -0.279, "structure_is_from": "the Materials Project"}], "energy_above_that_mixture_meV_per_atom": 13}, "notes_on_the_results": {"notes": ["The RbCl in the mixture lies 5 meV per atom below its usual form, which is in space group Fm-3m (COD 9009736).", "The relaxed crystal is itself among the listed phases, one from Alexandria.", "No moments survive from a start with parallel spins.", "The band gap is indirect, from the zone-boundary point k = (0.5, 0.5, 0.5) to the zone-boundary point k = (0, 0, 1). The least direct gap lies at the zone-boundary point k = (0, 0, 1). Here k is in the reciprocal axes of the conventional cell."], "on_the_method": {"known_error": "On compounds with a large volume per atom in our tests, it missed measured formation enthalpies by 0.06 eV per atom and volumes by 1.7% on average. Its competing phases and elements may have used any of our builds. Put on one zero, their energies agreed within 0.13 meV per atom in nine of ten, but about one magnetic run in fifty ended in another state."}}, "run_times": {"relaxation_and_ground_state": ["The learned potential PET-MAD, first guess at the structure, which DFT may not use (10 atoms): 10 s on 4 vCPUs (Intel Xeon).", "r²SCAN+rVV10 single point (10 atoms, 25 k-points, spin-polarised): 19 s on 4 vCPUs (Intel Xeon).", "r²SCAN+rVV10 relaxation (10 atoms, 25 k-points, 5 steps): 17 s on 4 vCPUs (Intel Xeon).", "r²SCAN+rVV10 relaxation (10 atoms, 120 k-points, 2 steps): 14 s on 16 vCPUs (Intel Xeon).", "r²SCAN+rVV10 single point with band energies (10 atoms, 25 k-points, bands at 52 k-points): 6 s on 16 vCPUs (Intel Xeon).", "r²SCAN+rVV10 single point with band energies (10 atoms, 25 k-points, bands at 18 k-points): 11 s on 4 vCPUs (Intel Xeon).", "Together these used 9.1 vCPU-minutes."]}}